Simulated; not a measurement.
{"formula": "Ac4IrBr5", "space_group": "Immm", "property": "relaxed structure and formation energy", "method": {"name": "r²SCAN+rVV10", "program": "our DFT code", "known_error": "On compounds with a large volume per atom in our tests, it missed measured formation enthalpies by 0.06 eV per atom and volumes by 1.7% on average."}, "notes": ["The values with spin–orbit coupling rest on a further run, with no atom moved. All the others leave it out. In our tests on six compounds, our DFT code and VASP differed by 0.01 eV per atom on average in the coupling's effect on the formation energy.", "The hull is built from a list of measured and predicted phases of these elements, in the same method. Most of those were relaxed by a learned potential and then loosely by DFT, which in a few left the potential's cell as it was.", "In our tests the cohesive energies of 22 transition metals missed by 0.4 eV per atom on average, and a compound carries its elements' errors in proportion.", "The states at the Fermi level are averaged over about 0.1 eV.", "A label such as Ac1 counts that element's sites, in the structure's order.", "The formation energy is relative to fcc Ac, fcc Ir and solid Br₂.", "Our list of phases has no other structure of this formula, so none was compared.", "Actinium has no stable isotope, so this crystal is radioactive."], "structure": {"cell": {"a": 4.255, "b": 8.924, "c": 18.273}, "sites": [["Ac", "4g", 0, 0.2807, 0], ["Ac", "4i", 0, 0, 0.3297], ["Ir", "2c", 0.5, 0.5, 0], ["Br", "2b", 0, 0.5, 0.5], ["Br", "8l", 0, 0.2196, 0.1721]], "relaxed_in": "r²SCAN+rVV10", "before_relaxation": {"source": "a calculated one from the Alexandria database", "space_group": "C2/m", "cell": {"a": 20.455, "b": 4.389, "c": 9.23, "beta": 106.31}, "sites": [["Ac", "4i", 0.1524, 0, 0.1093], ["Ac", "4i", 0.4971, 0, 0.2137], ["Ir", "2a", 0, 0, 0], ["Br", "2c", 0, 0, 0.5], ["Br", "4i", 0.3241, 0, 0.1313], ["Br", "4i", 0.3332, 0, 0.637]]}}, "values": {"formation_energy_eV_per_atom": -1.758, "energy_above_hull_meV_per_atom": 55, "cohesive_energy_eV_per_atom": 4.79, "band_gap_eV": 0.0, "states_at_fermi_level_per_eV_per_atom": 0.39, "unenhanced_sommerfeld_coefficient_mJ_per_K2_per_mol_of_atoms": 0.91, "density_g_per_cm3": 7.18, "volume_Å3_per_atom": 34.69, "magnetic_order": "none", "list_of_orders": [{"order": "parallel spins", "energy_meV_per_magnetic_atom": -15.4}, {"order": "no moments", "energy_meV_per_magnetic_atom": 0}], "formation_energy_with_spin_orbit_eV_per_atom": -1.741, "band_gap_with_spin_orbit_eV": 0.0, "states_at_fermi_level_with_spin_orbit_per_eV_per_atom": 0.39, "dimensions_of_bonding": 3, "is_polar": false, "nearest_neighbours_Å": {"Ac–Ir": 2.89, "Ac–Br": 3.19}, "neighbours": {"Ac1": "2 Ir at 2.89 Å (95° apart) and 4 Br (2 at 3.19 and 2 at 3.29 Å)", "Ac2": "1 Ir at 3.11 Å and 6 Br (4 at 3.28 and 2 at 3.48 Å)", "Ir": "6 Ac (4 at 2.89 and 2 at 3.11 Å) [octahedron, angles 85 to 95°]", "Br1": "4 Ac at 3.29 Å", "Br2": "4 Ac (1 at 3.19, 2 at 3.28 and 1 at 3.48 Å)"}, "shortest_distances_of_other_pairs_Å": {"Ac–Ac": 3.91}, "lowest_mixture_of_other_formulas": [{"formula": "AcBr3", "space_group": "P6_3/m", "share_of_atoms": 0.533, "formation_energy_eV_per_atom": -2.394, "structure_is_from": "the Materials Project"}, {"formula": "Ac2IrBr", "space_group": "R-3m", "share_of_atoms": 0.4, "formation_energy_eV_per_atom": -1.339, "structure_is_from": "Alexandria"}, {"formula": "Ac", "space_group": "P6_3/mmc", "share_of_atoms": 0.067, "formation_energy_eV_per_atom": -0.018, "lies_below_the_elements_reference": true, "structure_is_from": "the Materials Project"}], "energy_above_that_mixture_meV_per_atom": 55}, "notes_on_the_results": {"notes": ["DFT reaches this structure both by itself and after a learned potential has taken the relaxation's first steps. No distortion of lower symmetry was looked for, except any that an order of spins or orbitals brings, so the crystal may be unstable against one.", "The crystal's relaxation began in space group C2/m with 10 atoms in the primitive cell, and ended within 0.03 Å of the higher symmetry of space group Immm.", "Through its 4 Br, Ac1 shares an edge with 1 Ac, and corners with 10 Ac (Ac–Br–Ac 81 to 180°). Through its 6 Br, Ac2 shares edges with 6 Ac, and corners with 6 Ac (Ac–Br–Ac 82 to 156°). That count leaves out Ir.", "This is the lowest state found from six collinear starts. The list's distances and energies, per magnetic atom, are from rougher runs with fewer k-points, on the structure relaxed from parallel spins. With the two compared states relaxed and with the full k-points, none of them keeps its moments. The atoms that count as magnetic here are half of the Ac."]}, "run_times": {"relaxation_and_ground_state": ["The learned potential PET-MAD, first guess at the structure, which DFT may not use (10 atoms): 18 s on 4 vCPUs (Intel Xeon).", "Our DFT code, r²SCAN+rVV10 single point, 6 runs (10 atoms): from 46 s (60 k-points, light settings) to 2.9 min (24 k-points, spin-polarised) on 4 vCPUs (Intel Xeon), summing to 8.6 min.", "Our DFT code, r²SCAN+rVV10 single point, 12 runs (spin-polarised, light settings): from 9 s (10 atoms, 60 k-points) to 5.0 min (20 atoms, 30 k-points) on 16 vCPUs, summing to 23 min.", "Our DFT code, r²SCAN+rVV10 relaxation, 9 runs: from 24 s (10 atoms, 48 k-points, 4 steps) to 9.3 min (10 atoms, 135 k-points, spin-polarised, 9 steps) on 16 vCPUs, summing to 40 min.", "Our DFT code, r²SCAN+rVV10 single point with band energies (10 atoms, 135 k-points, bands at 212 k-points): 67 s on 16 vCPUs (Intel Xeon).", "Our DFT code, r²SCAN+rVV10 single point with density of states (10 atoms, 80 k-points, 640-point k-mesh for the density of states): 18 s on 16 vCPUs (AMD EPYC).", "Our DFT code, r²SCAN+rVV10+SOC single point with density of states (10 atoms, 80 k-points, 640-point k-mesh for the density of states): 7.1 min on 16 vCPUs (Intel Xeon).", "Together these used 20 vCPU-hours."]}}